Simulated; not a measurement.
{"formula": "Ag6(TeO6)(O2)", "space_group": "R-3", "property": "Bader charges", "method": {"name": "r²SCAN, with Bader's analysis of the density", "program": "our DFT code", "known_error": "In our tests on over 100 crystals, our DFT code's and VASP's mean charges of an element differed by 0.01 e in the median, and by about 0.3 e at most, in perchlorates, where our DFT code's match a calculation with all the electrons."}, "notes": ["Sites are numbered by element in the order of the structure's list, and are given only where an element's atoms differ by 0.05 e or more.", "A Bader charge is not an oxidation state: in a salt it's usually smaller, and in an alloy it also counts how the atoms share the space.", "Our own script averages the atoms' charges, and gives any maximum of the density on a bond between two like atoms of a non-metal or metalloid to those atoms.", "The values leave out spin–orbit coupling.", "The remaining notes are on the crystal's structure and ground state.", "The ground state's band edges weren't searched for again with spin–orbit coupling, so its gap with that may be too wide. The ground state's two gaps alone don't show whether spin–orbit coupling has inverted the bands.", "Where the moments lie on non-metals, the gap in r²SCAN can be far narrower than a hybrid functional's.", "r²SCAN can choose the wrong magnetic order, or give one to a crystal that really has none."], "values": {"mean_charges_e": {"Ag": 0.72, "Te": 3.29, "O": -0.95}, "charges_of_unlike_sites_e": {"O1": -0.37, "O2": -1.14}, "mean_basin_volumes_Å3": {"Ag": 17.8, "Te": 8.8, "O": 11.6}}, "structure": {"cell": {"a": 8.895, "c": 9.121}, "sites": [["Ag", "18f", 0.0387, 0.2549, 0.6941], ["Te", "3a", 0, 0, 0], ["O", "6c", 0, 0, 0.4272], ["O", "18f", 0.0913, 0.2087, 0.1211]], "relaxed_in": "r²SCAN", "starting_structure": "a calculated one from the Alexandria database"}, "ground_state": {"method": "r²SCAN", "program": "our DFT code", "energy_above_hull_meV_per_atom": 42, "magnetic_order": "antiferromagnetic"}, "run_times": {"this_property": ["Our DFT code, r²SCAN single point with Bader charges (30 atoms, 400 k-points, spin-polarised): 3.4 min on 16 vCPUs (AMD EPYC)."]}}